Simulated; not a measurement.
{"formula": "CuSCN", "space_group": "Pbca", "property": "relaxed structure and ground state", "method": {"name": "BLYP", "program": "dft", "in_general": "The crystal is relaxed with density functional theory in a plane-wave PAW code, using BLYP, a GGA functional, with spin. DFT starts from a learned potential's guess (PET-MAD or PET-OMat) where that lies near the starting structure, and from the starting structure too where the guess goes far. A few collinear magnetic orders are tried wherever a moment survives, and the relaxation keeps the starting symmetry unless such an order lowers it. All this is at 0 K, for perfectly ordered crystals, without zero-point energy, spin–orbit coupling, a Hubbard U or long-range dispersion forces."}, "structure": {"cell": {"a": 6.926, "b": 11.149, "c": 7.494}, "sites": [["Cu", "8c", 0.1511, 0.184, 0.1531], ["C", "8c", 0.1403, 0.5757, 0.7934], ["N", "8c", 0.1265, 0.0204, 0.2315], ["S", "8c", 0.1647, 0.7145, 0.8776]], "relaxed_in": "BLYP", "starting_structure": "a calculated one from the Materials Project", "before_relaxation": {"space_group": "Pbca", "cell": {"a": 6.659, "b": 11.005, "c": 7.223}, "sites": [["Cu", "8c", 0.1363, 0.1841, 0.1561], ["C", "8c", 0.1397, 0.5782, 0.7954], ["N", "8c", 0.118, 0.0194, 0.2319], ["S", "8c", 0.1738, 0.7165, 0.8825]]}}, "values": {"volume_Å3_per_atom": 18.08, "density_g_per_cm3": 2.79, "formation_energy_eV_per_atom": 0.129, "band_gap_eV": 2.17, "least_direct_gap_eV": 2.17, "magnetic_order": "none"}, "notes_on_the_results": {"notes": ["Relaxed CuSCN: space group Pbca, 32 atoms in the primitive cell, 18.08 Å³ per atom, 2.79 g/cm³", "Neighbours: Cu has 1 N at 1.92 Å and 3 S (1 at 2.40, 1 at 2.45 and 1 at 2.47 Å) [CuNS₃ tetrahedron, angles 104 to 116°]. C has 1 N at 1.17 Å and 1 S at 1.68 Å (N–C–S 178°). N has 1 C at 1.17 Å and 1 Cu at 1.92 Å (C–N–Cu 169°). S has 1 C at 1.68 Å and 3 Cu (1 at 2.40, 1 at 2.45 and 1 at 2.47 Å). The shortest Cu–Cu distance is 3.76 Å.", "Formation energy: 0.129 eV per atom, from fcc Cu (space group Fm-3m), graphite (space group P6_3/mmc), N₂ molecules and orthorhombic S₈ (space group Fddd).", "Magnetism: no moments survive from a start with parallel spins.", "Band gap (BLYP): 2.17 eV, direct, at Γ."]}, "run_times": {"this_calculation": ["The learned potential PET-MAD, first guess at the structure, which DFT may not use (32 atoms): 11 s on 4 vCPUs (Intel Xeon).", "BLYP single point, 2 runs (32 atoms): 36 s (24 k-points, spin-polarised) and 36 s (72 k-points) on 4 vCPUs (AMD EPYC).", "BLYP relaxation (32 atoms, 24 k-points, 7 steps): 16 s on 16 vCPUs (AMD EPYC).", "BLYP single point with band energies (32 atoms, 18 k-points, bands at 54 k-points): 12 s on 16 vCPUs (AMD EPYC).", "BLYP single point with band energies (32 atoms, 18 k-points, bands at 4 k-points): 17 s on 4 vCPUs (AMD EPYC).", "Together these used 14 vCPU-minutes."]}}